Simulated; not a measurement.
{"title": "Selective deposition: a molecule's loss from a full layer of EtSH [ethanethiol] on bare Mo(110), by heat", "notation": "A star marks what is bound to the surface. Where an atom or a bond is called the face's, it may be the layer's.", "scope": "Only a few sorts of loss were searched, and “the by-product” is whatever leaves the layer. The molecule's going back as it came isn't among them. What a scission leaves on the metal wasn't followed further. No other isomer of what leaves was searched.", "series": [{"series": "Selective deposition: a molecule's loss from a layer of EtSH [ethanethiol] on each surface, by heat", "what_changes": "the surface"}, {"series": "Selective deposition: a molecule's loss from a layer of each inhibitor on bare Mo(110), by heat", "what_changes": "the inhibitor"}], "method": {"slab": "The slab was cut from the bulk crystal, with 4 atomic layers. The lowest 2 are held at the bulk's places. Its pattern was then repeated in a wider cell. It carries a layer of C₂H₅S from EtSH, held by S–Mo bonds (EtSH → C₂H₅S* + ½ H₂), with 9 in the cell, or 5.9 per nm². Learned potentials proposed that packing, and it's full by our own criterion. For each sort of loss up to three molecules were tried, from the half that the potential finds better held (or the nearest pairs, for a disulfide), and the easiest is given. A weaker one may go sooner, and the last ones later. For this record DFT relaxed all but the 44 held atoms of the slab's 160 (Mo₈₈C₁₈H₄₅S₉), in a periodic cell of 12.96 by 13.34 Å at 117° (1.54 nm²) that is 27.5 Å high.", "dft": "Plane-wave PAW DFT, with a cutoff of 510 eV (around which the plane waves fade out), a 2×2 mesh of k-points shifted from Γ by 0.5 and 0.5 of a step, Gaussian smearing of 0.2 eV and a dipole correction. Each gas is one molecule in a box, at the same cutoff. Structures were converged on r²SCAN+rVV10's own forces, to 0.03 eV/Å unless a doubt says otherwise, by our optimiser, in which a learned potential only chooses the next point. Each energy is then a single point with a search for lower electronic states, magnetic ones included. The values in optB88-vdW, rev-vdW-DF2 and RPBE are such single points on r²SCAN+rVV10's structures, and not those methods' own minima or saddles. RPBE has no dispersion term, so can put a state that dispersion binds, as it does a large adsorbed molecule, far too high.", "search_for_reactions": "The sorts of reaction were chosen by rule, from the molecule's groups and the face's sites. Each was searched with the potential PET-MAD (PET-MAD-S 1.6, learned from r²SCAN without spin), with D3(BJ) added, from many conformers at a few sites of each kind, by climbing from half-made bonds and by driving them. DFT followed the likeliest paths of the likeliest sorts, going by their tops and by how firmly their products are held. A product is its own path's, and a lower one may lie at another site. A saddle has a negative curvature in DFT, and was followed down on both sides. No barrier was searched for between the layer and a path's own start. A lower path, or another reaction altogether, may exist.", "warnings": "The optimiser's points go through the program's interface for dynamics, which can warn of a trajectory's energy whenever the search jumps to an unrelated structure. A real change of electronic state at a given structure shows against its single point, and is then listed as a doubt.", "states": "All of these are r²SCAN+rVV10's, unless a key names another method. An atom's number is its place in the cell, and a bonded neighbour is any atom within about 1.3 times the sum of the covalent radii, which at a saddle can be a mere contact. Energies count from the surface before the step, with any arriving gas far away. An imaginary wavenumber is from DFT's curvature along a direction that the optimiser's model gave, so its size is a lower limit. The dipole is the whole cell's, and is positive where its positive end is on top. Lists of vibrations hold the other atoms still, and so can give a smaller imaginary one. Positions are those of the molecule and the atoms that hold it, with the vacuum along +z."}, "known_errors": ["This method's transition states missed our check against measurements: r²SCAN+rVV10 put 18 of 19, mostly of small molecules on silicon and metals, lower against the gas than experiments do, and was off by 0.38 eV on average (76% of their mean size, or 3.7 decades in a rate at 250 °C), and rev-vdW-DF2 by 0.30 eV (59%). A second check judged r²SCAN+rVV10's mean errors by pass marks that we fixed beforehand. Its measurements are mostly of small molecules, and its desorptions mostly of weakly bound ones, near 200 K. The 55 free-energy barriers to desorption from metals were 22% off, mostly too high, which passes, but is no better than guessing one value for all (rev-vdW-DF2 was 30% off, mostly too low, and misses). Without Au and Ag r²SCAN+rVV10's error is 32%, which would miss. The 31 on bare oxides and graphite were 18% off, which passes (rev-vdW-DF2 was 29% off, and misses). The 20 prefactors of desorption were 1.5 decades off, mostly too high, which only just passes, but is no better than guessing one value for all. The 16 free-energy barriers to a first reaction on metals were 26% off, mostly too low, which misses (rev-vdW-DF2 was 26% off, mostly too low, and misses). The 14 free-energy barriers to a layer's decomposition on metals were 51% off, mostly too high, which misses, and is no better than guessing one value for all (rev-vdW-DF2 was 50% off, and misses). The worst was four times too high, in a perfect layer that left its fragments no free site, and 3 more layers gave no value. The 10 chances that a precursor reacts at a collision were 4.2 decades off, too high in 8, which misses, and is no better than guessing one value for all (rev-vdW-DF2 was 4.0 decades off, too high in 8, and misses). About half of those references are our estimates from the dose that saturates a face, whereas the calculation is for its best site. The 12 chances that H₂ or CH₄ reacts at a collision with a metal were 1.6 decades off, too high in 12, which passes (rev-vdW-DF2 was 1.0 decades off, too high in 10, and passes). The 43 full layers' densities were 27% off, which misses. On metals the outcome was right for 42 of 43 molecules that react on heating, and 18 of 27 that leave whole, which misses. Another 5 of its slowest cases hadn't ended. No rate was checked for a precursor of Mo, Ru or Hf, on a native oxide, or for any precursor on a layer.", "Outside the rates, energies are electronic ones, extrapolated to no smearing, with no zero-point, thermal or entropy terms and no spin–orbit coupling. They hold for this slab and coverage, and the slab's size wasn't varied for this case.", "The layer is one small, perfect patch, and its neighbours' rearranging adds noise to every energy. A molecule beside a gap, a step or an earlier loss may go much sooner. One that has made further bonds to the face or to its neighbours, which this layer leaves out, may go much later.", "These are calculated steps on ideal slabs, and no forecast of whether or where a film grows, even where the methods agree. A rule that we built on such steps called 22 of 50 published cases of selective deposition rightly (44%), where always saying “no selectivity” gets 25."], "doubts": ["Some of these results are doubtful; see the notes after them."], "reactions": [{"sort": "S–C scission", "equation": "C₂H₅S* → C₂H₅* + S*", "reacting_bonds": {"where_the_path's_search_began": "with the C brought to a Mo atom bonded to ten Mo and one S, for the first molecule that was tried", "bonds_to_break": ["S139–C138"], "pairs_that_the_search_drew_together": ["C138–Mo88"]}, "outcome": "One saddle was found on the path.", "values": [{"quantity": "energy of the highest saddle, from the surface before it", "eV": {"r²SCAN+rVV10": 0.57, "optB88-vdW": 0.47, "rev-vdW-DF2": 0.47, "RPBE": 0.63}, "agreement": "The slab's 3 methods with dispersion agree on the sign, and span 0.10 eV, or 18% of r²SCAN+rVV10's value. RPBE, without dispersion, has the same sign as r²SCAN+rVV10."}, {"quantity": "reaction energy with all the products on the surface, from the surface before it", "eV": {"r²SCAN+rVV10": 0.01, "optB88-vdW": -0.02, "rev-vdW-DF2": -0.01, "RPBE": 0.34}, "agreement": "The slab's 3 methods with dispersion lie on both sides of zero, and span 0.03 eV."}], "states": [{"state": "the path's start", "is": "a minimum", "energy_eV": 0.2, "lengths_Å": {"S139–C138": 1.86, "C138–Mo88": 3.04}, "other_bonds_since_the_reactants": "Mo88–S139 parted"}, {"state": "the saddle", "is": "a saddle", "energy_eV": 0.57, "lengths_Å": {"S139–C138": 2.28, "C138–Mo88": 2.72}, "imaginary_wavenumber_per_cm": 297, "bonded_neighbours_Å": {"Mo88": "S139 2.54, 10 Mo at 2.68 to 3.18", "C138": "H144 1.09, H143 1.09, C137 1.51", "S139": "Mo71 2.36, Mo84 2.40, Mo88 2.54"}, "bader_charges_e": {"Mo88": 0.23, "C138": -0.16, "S139": -0.74}, "work_function_eV": 2.47, "dipole_e_Å": 2.0}, {"state": "the path's end", "is": "a minimum", "energy_eV": 0.01, "lengths_Å": {"S139–C138": 2.79, "C138–Mo88": 2.3}, "bonded_neighbours_Å": {"Mo88": "C138 2.30, S139 2.47, 10 Mo at 2.70 to 3.28", "C138": "H143 1.09, H144 1.10, C137 1.52, Mo88 2.30", "S139": "Mo84 2.36, Mo71 2.38, Mo88 2.47"}, "bader_charges_e": {"Mo88": 0.45, "C138": -0.26, "S139": -0.85}, "work_function_eV": 2.58, "dipole_e_Å": 1.92}], "vibrations_at_its_top": {"method": "r²SCAN+rVV10, harmonic, with imaginary wavenumbers written as negative", "moving_atoms": "CH3MoS", "zero_point_energy_less_the_reactants_eV": -0.07, "wavenumbers_per_cm": [3145, 3007, 2944, 1410, 1225, 1090, 1010, 938, 750, 597, 369, 254, 235, 231, 176, 157, 154, -259]}, "positions_Å": {"the saddle": "Mo71 7.94 1.55 12.70; Mo84 8.34 4.31 12.75; Mo88 10.65 2.17 12.72; C137 10.72 2.78 16.66; C138 10.83 1.94 15.42; S139 8.92 2.76 14.48; H143 11.82 1.96 14.97; H144 10.48 0.91 15.53", "the path's end": "Mo71 7.94 1.56 12.69; Mo84 8.31 4.33 12.72; Mo88 10.68 2.13 12.89; C137 11.66 2.79 15.96; C138 11.35 1.63 15.03; S139 8.91 2.84 14.45; H143 12.23 0.98 15.03; H144 10.54 1.02 15.44"}}, {"sort": "loss of an alkene", "equation": "C₂H₅S* → C₂H₄ + SH*", "reacting_bonds": {"where_the_path's_search_began": "with a hydrogen going to an S atom bonded to one C and three Mo, for the third molecule that was tried", "bonds_to_form": ["H157–S155"], "bonds_to_break": ["S155–C154", "C153–H157"]}, "outcome": "One saddle was found on the path.", "doubts": ["Some of these results are doubtful; see the notes after them."], "values": [{"quantity": "energy of the highest saddle, from the surface before it", "eV": {"r²SCAN+rVV10": 1.44, "optB88-vdW": 1.26, "rev-vdW-DF2": 1.28, "RPBE": 0.87}, "agreement": "The slab's 3 methods with dispersion agree on the sign, and span 0.18 eV, or 12% of r²SCAN+rVV10's value. RPBE, without dispersion, has the same sign as r²SCAN+rVV10."}, {"quantity": "reaction energy with all the products on the surface, from the surface before it", "eV": {"r²SCAN+rVV10": 1.22, "optB88-vdW": 1.01, "rev-vdW-DF2": 1.07, "RPBE": 0.61}, "agreement": "The slab's 3 methods with dispersion agree on the sign, and span 0.21 eV, or 17% of r²SCAN+rVV10's value. RPBE, without dispersion, has the same sign as r²SCAN+rVV10."}, {"quantity": "reaction energy with the by-product in the gas, from the surface before it", "eV": {"r²SCAN+rVV10": 1.5, "optB88-vdW": 1.35, "rev-vdW-DF2": 1.31, "RPBE": 0.41}, "agreement": "The slab's 3 methods with dispersion agree on the sign, and span 0.19 eV, or 13% of r²SCAN+rVV10's value. RPBE, without dispersion, has the same sign as r²SCAN+rVV10."}, {"quantity": "desorption energy of the by-product, which includes the surface's relaxation afterwards, with no barrier searched for", "eV": {"r²SCAN+rVV10": 0.28, "optB88-vdW": 0.34, "rev-vdW-DF2": 0.24, "RPBE": -0.2}, "agreement": "The slab's 3 methods with dispersion agree on the sign, and span 0.10 eV, or 36% of r²SCAN+rVV10's value. RPBE, without dispersion, has the opposite sign to r²SCAN+rVV10."}], "notes": ["Where two minima follow each other on the path, the saddle between them wasn't located. They can differ in conformation or in bonding."], "states": [{"state": "the saddle", "is": "a saddle", "energy_eV": 1.44, "lengths_Å": {"H157–S155": 1.56, "S155–C154": 3.92, "C153–H157": 1.49}, "angles_deg": {"C154–S155–H157": 9, "C153–H157–S155": 162}, "imaginary_wavenumber_per_cm": 880, "bonded_neighbours_Å": {"C153": "H158 1.09, H156 1.09, C154 1.37", "C154": "H159 1.08, H160 1.08, C153 1.37", "S155": "H157 1.56, Mo87 2.40, Mo68 2.44, Mo86 2.53, Mo69 3.03", "H157": "S155 1.56"}, "bader_charges_e": {"C153": -0.09, "C154": -0.07, "S155": -0.86, "H157": 0.12}, "work_function_eV": 2.52, "dipole_e_Å": 1.96}, {"state": "the path's end", "is": "a minimum", "energy_eV": 1.22, "lengths_Å": {"H157–S155": 1.39, "S155–C154": 4.65, "C153–H157": 2.68}, "bonded_neighbours_Å": {"C153": "H156 1.08, H158 1.09, C154 1.33", "C154": "H159 1.08, H160 1.08, C153 1.33", "S155": "H157 1.39, Mo68 2.49, Mo87 2.49, Mo86 2.53", "H157": "S155 1.39"}, "bader_charges_e": {"C153": -0.04, "C154": -0.04, "S155": -0.66, "H157": -0.04}, "work_function_eV": 2.39, "dipole_e_Å": 2.08}, {"state": "the surface after the step", "is": "a minimum", "lengths_Å": {"H157–S155": 1.39}, "bonded_neighbours_Å": {"S155": "H157 1.39, Mo87 2.49, Mo68 2.52, Mo86 2.53", "H157": "S155 1.39"}, "bader_charges_e": {"S155": -0.66, "H157": -0.05}, "work_function_eV": 2.36, "dipole_e_Å": 2.1}], "notes_on_the_results": {"doubts": ["S155–C154 parted between the path's start and intermediate 1, where no saddle was located, so the saddles given are those of other parts of the step.", "Intermediate 1 lies 0.44 eV above the path's start. No path up to it was converged, so a higher saddle may lie there.", "A lower electronic state turned up at intermediate 1, and was relaxed there. The path itself was followed in a higher one.", "Another proposed path, which might be lower, came to nothing in DFT. What stays took another site."]}}], "rates": {"about": "Rates are by transition-state theory, from each named method's energies on r²SCAN+rVV10's structures, with a value for each temperature. The spread is the range of the methods' logarithms. rev-vdW-DF2 and optB88-vdW are close kin, so their agreement shows little. Gases are ideal, with their translation, rigid rotation, symmetry number and spin. Calculated vibrations are r²SCAN+rVV10's harmonic ones, of the whole molecule and of the surface's light atoms that it engages. A small imaginary one counts as real, and any under 50 cm⁻¹ is raised to that. Estimated vibrations come from a rule of ours, which turns a gas's rigid motions into soft vibrations and is fitted to calculated ones, so their prefactors are only typical ones. On 919 calculated states, most of them outside that fit, it misses the free energy's thermal part by 12% on average (about 13-fold in a rate at 280 °C), and by far more with bulky ligands, so it's shifted to match a like calculated state where there is one. Every site is taken to cover 0.2 nm², to match the calculated one, to ignore its neighbours and to trap each molecule that strikes it while it's empty. Desorption follows from that by detailed balance. “At once” marks a constant over kT/h, about 10¹³ s⁻¹, where this theory fails and no spread is given. A reaction's rate is how fast an unreacted site is converted for good, if that were its only reaction. A product can fall back until its by-product leaves, or until a further step uses it up, which is assumed to take a second. Only the time that a site spends unreacted is counted, so a rate can exceed that step's. A layer's group that leaves as a molecule counts as lost only once it's in the gas. Tunnelling, other conformers and a weakly bound molecule's free gliding are left out, so the spread isn't the whole error. These are single steps on an ideal face, and not rates of growth.", "celsius": [150, 250, 350, 450], "reactions": [{"equation": "C₂H₅S* → C₂H₅* + S*", "note": "By r²SCAN+rVV10 at 150 °C its product mostly falls back, so its rate rests on the assumed further step, and would be higher if that is quicker, as when its parts move apart on the metal or one of them desorbs.", "vibrations": "calculated and estimated", "over_its_transition_state": {"log10_prefactor_per_second_at_250_C": 13.4, "arrhenius_activation_energy_eV_at_250_C": {"r²SCAN+rVV10": 0.54, "rev-vdW-DF2": 0.44, "optB88-vdW": 0.43}, "log10_rate_constant_per_second": {"r²SCAN+rVV10": [7.0, 8.2, 9.1, 9.7], "rev-vdW-DF2": [8.2, 9.2, 9.9, 10.3], "optB88-vdW": [8.2, 9.2, 9.9, 10.4], "spread": [1.2, 1.0, 0.8, 0.7]}}, "log10_reverse_rate_constant_per_second": {"r²SCAN+rVV10": [6.3, 7.6, 8.6, 9.3], "rev-vdW-DF2": [7.3, 8.4, 9.3, 9.9], "optB88-vdW": [7.2, 8.4, 9.2, 9.8], "spread": [1.0, 0.8, 0.7, 0.6]}, "log10_rate_of_first_reaching_its_product_per_site_per_second": {"r²SCAN+rVV10": [7.0, 8.2, 9.1, 9.7], "rev-vdW-DF2": [8.2, 9.2, 9.9, 10.3], "optB88-vdW": [8.2, 9.2, 9.9, 10.4], "spread": [1.2, 1.0, 0.8, 0.7]}, "log10_rate_per_site_per_second_if_it_were_the_only_reaction": {"r²SCAN+rVV10": [0.7, 0.6, 0.5, 0.4], "rev-vdW-DF2": [0.9, 0.7, 0.6, 0.5], "optB88-vdW": [1.1, 0.9, 0.7, 0.6], "spread": [0.4, 0.3, 0.2, 0.2]}}, {"equation": "C₂H₅S* → C₂H₄ + SH*", "vibrations": "estimated", "over_its_transition_state": {"log10_prefactor_per_second_at_250_C": 13.4, "arrhenius_activation_energy_eV_at_250_C": {"r²SCAN+rVV10": 1.35, "rev-vdW-DF2": 1.19, "optB88-vdW": 1.17}, "log10_rate_constant_per_second": {"r²SCAN+rVV10": [-2.7, 0.4, 2.5, 4.0], "rev-vdW-DF2": [-0.8, 1.9, 3.8, 5.1], "optB88-vdW": [-0.5, 2.1, 3.9, 5.2], "spread": [2.2, 1.7, 1.4, 1.2]}}, "log10_reverse_rate_constant_per_second": {"r²SCAN+rVV10": [11.0, 11.5, 11.8, 12.0], "rev-vdW-DF2": [11.1, 11.5, 11.8, 12.1], "optB88-vdW": [10.6, 11.1, 11.5, 11.8], "spread": [0.5, 0.4, 0.3, 0.3]}, "desorption_of_its_by_product": {"log10_rate_constant_per_second": {"r²SCAN+rVV10": [12.9, "at once", "at once", "at once"], "rev-vdW-DF2": ["at once", "at once", "at once", "at once"], "optB88-vdW": [12.2, 12.9, "at once", "at once"]}}, "log10_rate_per_site_per_second_if_it_were_the_only_reaction": {"r²SCAN+rVV10": [-2.7, 0.4, 2.5, 4.0], "rev-vdW-DF2": [-0.8, 1.9, 3.8, 5.1], "optB88-vdW": [-0.6, 2.1, 3.9, 5.2], "spread": [2.1, 1.7, 1.4, 1.2]}}]}, "notes_on_the_results": {"doubts": ["The layer is crowded, in that its weakest molecule gains 0.7 eV less than a lone one in r²SCAN+rVV10. Any one molecule's loss can relieve that, so a fast loss may only thin the layer.", "In C₂H₅S* → C₂H₅* + S* nothing was followed to the gas. Its products lie where the path ended, which may be far above their lowest places. So the molecule may decompose nearly as fast as it crosses that top."]}, "run_times": ["r²SCAN+rVV10 relaxation, with the learned potential PET-MAD choosing the steps, 2 runs (154 to 160 atoms): 158 to 248 s each on 16 vCPUs (AMD EPYC, Intel Xeon).", "r²SCAN+rVV10 single point, with a search for lower electronic states, 9 runs (154 to 160 atoms): 780 to 3,342 s each on 16 vCPUs (AMD EPYC, Intel Xeon).", "search for the step's paths with the learned potential PET-MAD and D3(BJ), 2 runs (160 atoms): 1,286 to 2,304 s each on 32 vCPUs (Intel Xeon).", "r²SCAN+rVV10 search for saddles and their ends in the DFT code, with the learned potential PET-MAD choosing the steps, 2 runs (160 atoms): 4,518 to 15,400 s each on 16 vCPUs (AMD EPYC, Intel Xeon).", "rev-vdW-DF2 single point, with a search for lower electronic states (160 atoms): 436 s on 16 vCPUs (AMD EPYC).", "optB88-vdW single point, with a search for lower electronic states (160 atoms): 480 s on 16 vCPUs (AMD EPYC).", "RPBE single point, with a search for lower electronic states (160 atoms): 584 s on 16 vCPUs (AMD EPYC).", "rev-vdW-DF2 single points on 2 structures in the DFT code, with a search for lower electronic states (160 atoms): 879 s on 16 vCPUs (AMD EPYC).", "optB88-vdW single points on 2 structures in the DFT code, with a search for lower electronic states (160 atoms): 950 s on 16 vCPUs (AMD EPYC).", "RPBE single points on 2 structures in the DFT code, with a search for lower electronic states (160 atoms): 1,068 s on 16 vCPUs (AMD EPYC).", "r²SCAN+rVV10 relaxation, with the learned potential PET-MAD choosing the steps (160 atoms): 837 s on 32 vCPUs (AMD EPYC).", "r²SCAN+rVV10 single point, with a search for lower electronic states (160 atoms): 369 s on 32 vCPUs (AMD EPYC).", "r²SCAN+rVV10 relaxation of a molecule in the DFT code, with the learned potential PET-MAD choosing the steps (6 atoms): 15 s on 8 vCPUs (AMD EPYC).", "r²SCAN+rVV10 single point of a molecule in the DFT code, with a search for lower electronic states (6 atoms): 22 s on 8 vCPUs (AMD EPYC).", "rev-vdW-DF2 single point of a molecule in the DFT code, with a search for lower electronic states (6 atoms): 13 s on 8 vCPUs (AMD EPYC).", "optB88-vdW single point of a molecule in the DFT code, with a search for lower electronic states (6 atoms): 13 s on 8 vCPUs (AMD EPYC).", "RPBE single point of a molecule in the DFT code, with a search for lower electronic states (6 atoms): 7 s on 8 vCPUs (AMD EPYC).", "rev-vdW-DF2 single points on 3 structures in the DFT code, with a search for lower electronic states (160 atoms): 1,332 s on 16 vCPUs (AMD EPYC).", "optB88-vdW single points on 3 structures in the DFT code, with a search for lower electronic states (160 atoms): 3,339 s on 16 vCPUs (Intel Xeon).", "RPBE single points on 3 structures in the DFT code, with a search for lower electronic states (160 atoms): 1,336 s on 16 vCPUs (AMD EPYC).", "r²SCAN+rVV10 force constants by finite differences in the DFT code, 2 runs (160 atoms): 1,532 to 1,535 s each on 16 vCPUs (AMD EPYC)."]}